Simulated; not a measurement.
{"formula": "ZrO2", "space_group": "P4_2/nmc", "property": "point defect", "of": {"defect": "interstitial W"}, "method": {"name": "HSE06 supercell at one k-point, with the atoms relaxed from where r²SCAN left them after a search in PBEsol, and corrected for its size, with r²SCAN's changes of energy in a larger supercell of 144 atoms", "program": "VASP 6.6.1, with our DFT code for the band gap and the permittivities, and pydefect 0.10.1 for the correction", "known_error": "Twelve levels of V to Ni in five semiconductors, none an oxide or halide, lay 0.2 eV too near the valence band on average and up to 0.75; those tests had no larger supercell, no relaxation in the hybrid and no 4d or 5d guest. This method failed a later check on impurities of many sorts, though it would have passed without the cases in Ge. It missed 11 of 52 measured levels, and we allowed at most a fifth. With each missed one put at a band edge, it was off by 17% of the gap on average, and a guess of mid-gap by 24%. That leaves out 54 more, which it hadn't settled or hadn't been run for. Of the 33 in hosts other than Ge it missed 2, and was off by 9%, against that guess's 24%."}, "notes": ["Charges from +6 to +2 were calculated, in a supercell of 60 atoms whose images lie 9.6 Å apart. There, at one mean-value k-point, away from Γ, VASP relaxed 13 defect structures with PBEsol, and then, with r²SCAN, the best at each charge that the defect held. A relaxation stops, often at its first step in the second functional, once it is predicted to gain under 4 meV more in the first or 8 meV in the second, and that gain is counted. One that runs out of steps may have up to 50 meV left. The size correction (after Kumagai and Oba) uses a static permittivity of 18 to 75 by axis.", "Each charge's spin was chosen at a k-point that splits degenerate levels, and in PBEsol unless another came close there, so a higher one may be the true one. Only its likeliest places were calculated, so a lower one may have been missed. Only the nearest neighbours are listed, so longer bonds may be left out.", "Spin–orbit coupling is left out, though it is strong in the 5d shell of W, so any level or spin that involves that shell is less sure.", "The remaining notes are on the crystal's structure and ground state.", "The gap in r²SCAN is typically 20 to 30% too narrow, by our tests."], "caution": "Some of these results are doubtful; see the notes after them.", "values": {"host_band_gap_eV": 5.72, "stable_charges": null, "transition_levels": [{"charges": "+6/+5", "above_valence_band_eV": 2.39, "below_conduction_band_eV": 3.32}, {"charges": "+5/+4", "above_valence_band_eV": 2.51, "below_conduction_band_eV": 3.21}, {"charges": "+4/+2", "above_valence_band_eV": 2.95, "below_conduction_band_eV": 2.77}, {"charges": "+2/+1", "above_valence_band_eV": null, "below_conduction_band_eV": null}, {"charges": "+1/0", "above_valence_band_eV": null, "below_conduction_band_eV": null}]}, "structure": {"origin_choice": 2, "cell": {"a": 3.601, "c": 5.228}, "sites": [["Zr", "2a", 0.75, 0.25, 0.75], ["O", "4d", 0.25, 0.25, 0.0532]], "relaxed_in": "r²SCAN", "starting_structure": "a calculated one from the Materials Project"}, "ground_state": {"method": "r²SCAN", "program": "our DFT code", "energy_above_hull_meV_per_atom": 27, "magnetic_order": "none"}, "notes_on_the_results": {"notes": ["VASP then relaxed the perfect cell and five of the defect's structures in HSE06, on the same lattice. The perfect cell's atoms hardly moved. The valence-band top is the perfect cell's highest level, moved by r²SCAN's step from its k-point to the true top. The gap of 5.72 eV is HSE06's by our DFT code on r²SCAN's structure, plus the 0.01 eV by which relaxing widened it at the cell's k-point.", "The study in r²SCAN has these doubts. Whether a charge more negative than +2 is stable isn't known, since that turns on an energy that this method can't give. The hybrid started only from its structures, so a level beside a charge of +1 and 0 isn't settled here either.", "With r²SCAN, VASP also relaxed the states that are stable or nearly so in a larger supercell, of 144 atoms whose images lie 12.7 Å apart, and corrected them likewise. That changed their energies by −1.07 eV at +6, −0.43 eV at +5, −0.05 eV at +4, −0.06 eV at +3 and 0.00 eV at +2. HSE06 wasn't run in that cell, and its energies at those charges are given the same changes. A still larger cell might move a level by up to as much again, either way.", "As the Fermi level rises through the gap, the defect's charge seems to go from +6 to +5, then +4, then +2, then +1, then 0. (+6/+5) lies 2.39 eV above the valence-band top and 3.32 eV below the conduction-band bottom. (+5/+4) lies 2.51 eV above the valence-band top and 3.21 eV below the conduction-band bottom. (+4/+2) lies 2.95 eV above the valence-band top and 2.77 eV below the conduction-band bottom. It takes more than one electron at once (negative U), and there the charge +3 lies 0.11 eV higher. (+2/+1) isn't settled: at a charge of +1, its electron might trap itself in so polar a crystal, and no distortion that would trap it was calculated. (+1/0) isn't settled: at a charge of +1, its electron might trap itself in so polar a crystal, and no distortion that would trap it was calculated. It isn't known whether the defect can turn negative.", "Counting from the valence-band top, the study from r²SCAN's energies, in HSE06's gap of 5.71 eV on r²SCAN's structure, has (+6/+4) at 2.65 eV; (+4/+2) at 2.87 eV; (+2/+1) not settled; (+1/0) not settled. Not all of that study's levels are settled.", "At a charge of +4, it has 8 O at 2.09 to 2.12 Å. At a charge of +5, with one unpaired electron and 74% of the atoms' spin on one W, it has 8 O at 2.07 Å. At a charge of +2, it has 8 O at 2.11 to 2.24 Å. At a charge of +6, it has 6 O at 1.85 to 2.22 Å.", "The defect's own relaxation in HSE06 gained 0.02 eV at +6, 0.03 eV at +5, 0.01 eV at +4, 0.01 eV at +3 and 0.01 eV at +2.", "The following capture's numbers are only for information, and aren't settled, since one of its two states isn't counted as stable. At a charge of +3 the defect can capture an electron from the conduction-band bottom, which frees 2.88 eV. The atoms then move, by 2.0 amu^½ Å in mass-weighted distance, and give 0.84 eV to phonons, so the emission peaks at 2.03 eV. Of that relaxation, 0.38 eV is the correction for the cell's size, mostly for the ions' polarisation beyond it. The motion and its forces are only those within the cell. By the forces that set off that motion, the phonons' mean energy is 63 meV, and so the Huang–Rhys factor is 13. That makes the band 0.54 eV wide at half its height in the cold, and 0.59 eV at 300 K. The two states' parabolas cross 1.2 eV up, which is the classical barrier to capture without light. Any error in HSE06's gap passes into these energies. This capture is at the level (+3/+2), 2.84 eV above the valence-band top and 2.88 eV below the conduction-band bottom. That isn't among the levels above, since the state at a charge of +3 misses being stable by 0.11 eV where it comes nearest. In that state, with one unpaired electron and 73% of the atoms' spin on one W, it has 8 O at 2.09 to 2.22 Å.", "Where W has a partly filled d or f shell, its levels are less sure, since its starting structures and spins come from semilocal functionals, and a hybrid too can misplace such a shell. At a charge of +6 the correction for the cell's size is 3.6 eV. It takes the charge as a point, and hasn't been tested here at so high a charge, so what rests on that state is less sure than usual.", "The charge +5 is stable by only 0.06 eV, which is within this method's error, so it may not be stable at all. HSE06 often makes so wide a gap too narrow, by a few tenths of an eV or, in the widest, by over 2 eV, so levels may lie further from one edge or both than is given, and one just inside the true gap may be missed.", "This defect has no settled list of stable charges in HSE06, so the functionals aren't compared on those, or on whether it has donor or acceptor levels. The one level that can be compared is (+4/+2): r²SCAN and HSE06 put it 50% and 52% of the way up their gaps, and differ by 2% of the gap. Levels that aren't settled in HSE06 are left out of this comparison, and the functionals may differ more on those. These results aren't independent: the hybrid starts from r²SCAN's structures and spins and tries no other charge, and r²SCAN takes HSE06's band edges. The defect wasn't calculated in DD-RSH-CAM.", "Across a series of dopants between the atoms in this crystal, r²SCAN, HSE06 and DD-RSH-CAM mostly agree on the trend of the levels that all three give as values. Among 11 dopants, 33 pairs of those levels have the same charges and lie at least 5% of the gap apart in some functional, and all three put 28 of these pairs in the same order. That leaves out any level that one of them doesn't settle, on which they may agree less. On whether a dopant can turn positive, negative, both or neither anywhere in the gap, they agree for 10 of the 11 whose stable charges all three give.", "The remaining notes are on the crystal's structure and ground state.", "The crystal lies 27 meV per atom above another structure of this formula, a measured one (COD 2300296) in space group P2_1/c."]}, "run_times": {"this_property": ["Our DFT code, r²SCAN single point (6 atoms, 150 k-points): 6 s on 4 vCPUs (Intel Xeon).", "Our DFT code, HSE06 single point with band energies (6 atoms, 72 k-points, bands at 4 k-points): 11 s on 16 vCPUs (AMD EPYC).", "Our DFT code, r²SCAN single point with band energies (6 atoms, 256 k-points, bands at 4 k-points): 9 s on 4 vCPUs (Intel Xeon).", "Our DFT code, r²SCAN DFPT Γ-point phonons, permittivity and Born charges with their ground state (6 atoms, 150 k-points, further k-points of its own for the field's response): 19 s on 4 vCPUs (AMD EPYC).", "pydefect, finite-size charge corrections, 30 runs: 1 to 4 s each on 4 vCPUs (AMD EPYC), summing to 86 s.", "Its runs, timed or not, include those on the perfect crystal, and the semilocal search for the defect's structures."]}}